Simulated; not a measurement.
{"formula": "CaLaNiSi", "space_group": "R3m", "property": "electric field gradients and quadrupole couplings", "method": {"name": "r²SCAN+rVV10", "program": "our DFT code", "known_error": "In our tests on 74 crystals, 83 quadrupole couplings of various elements lay typically 10% from the measured ones, and within 25% four times in five, though small ones can be far off."}, "notes": ["The gradients are for atoms at rest. Vzz is the tensor's principal value of largest size. A coupling is the size of eQVzz/h, for the isotope's tabulated quadrupole moment Q (Stone, IAEA, INDC(NDS)-0833, 2021).", "The gradient at Ni is less sure than the known error says. In our repeats of gradients over 0.3 × 10²¹ V/m² that passed our other checks, our DFT code's and VASP's sizes differed by over a quarter at 17 of 48 sites of Ni and 12 of 44 of Ir, against 4% of all others."], "caution": "Some of these results are doubtful; see the notes after them.", "values": {"sites": {"Ca": {"Vzz_1e21_V_per_m2": -0.63, "asymmetry": 0.0, "isotope": "43Ca", "quadrupole_coupling_size_MHz": 0.62, "highest_NQR_line_MHz": 0.133}, "La": {"Vzz_1e21_V_per_m2": -6.41, "asymmetry": 0.0, "Vzz_axis": "along c", "isotope": "139La", "quadrupole_coupling_size_MHz": 31.9, "highest_NQR_line_MHz": 6.84}, "Ni": {"Vzz_1e21_V_per_m2": 4.85, "asymmetry": 0.0, "isotope": "61Ni", "quadrupole_coupling_size_MHz": 19.0, "highest_NQR_line_MHz": 9.5}, "Si": {"Vzz_1e21_V_per_m2": 1.34, "asymmetry": 0.0}}}, "structure": {"cell": {"a": 4.033, "c": 22.847}, "sites": [["Ca", "3a", 0, 0, 0], ["La", "3a", 0, 0, 0.1701], ["Ni", "3a", 0, 0, 0.7525], ["Si", "3a", 0, 0, 0.4181]], "relaxed_in": "r²SCAN+rVV10", "starting_structure": "a calculated one from the Alexandria database"}, "ground_state": {"method": "r²SCAN+rVV10", "program": "our DFT code", "energy_above_hull_meV_per_atom": 79, "magnetic_order": "none"}, "notes_on_the_results": {"notes": ["At Ca, Ni and Si, a coarser mesh of k-points may change the gradient by up to a quarter, or by 0.04 × 10²¹ V/m² where it is small."]}, "run_times": {"this_property": ["Our DFT code, r²SCAN+rVV10 single point with electric field gradients, 2 runs (4 atoms): 17 s (4,000 k-points) and 38 s (10,800 k-points) on 16 vCPUs (AMD EPYC)."]}}